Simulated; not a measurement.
{"guest": "B", "face": "TiSi(210)", "about": "B in place of Si, from the face inwards. That bears on whether it gathers at the face of a growing film of TiSi, or is buried in it. The face was cut from the crystal with a = 6.52, b = 3.63, c = 4.99 Å, with Si and Ti outermost.", "method": "Plane-wave PAW DFT in VASP 6.6.1, with its usual datasets at 450 eV. rev-vdW-DF2 made the structures, from the proposals of the learned potential PET-MAD. RPBE, BEEF-vdW and r²SCAN+rVV10 are single points on those, with all lengths scaled to each one's own lattice. The face is an ideal one, in a small cell with no other defect, and energies are electronic unless they say otherwise. The slab is Ti40Si40, 10.6 Å thick with its lowest 24 atoms held, in a cell of 0.97 nm² by 24 Å. Its k-mesh is 2×2 shifted for structures and 3×4 shifted for energies, which are extrapolated from a Gaussian smearing of 0.2 eV, and have a dipole correction. The slab's runs have no spin, and each state was tested for a magnet from one start in rev-vdW-DF2. Against rev-vdW-DF2's, lengths are +1.0% in RPBE, +0.1% in BEEF-vdW, -0.2% in r²SCAN+rVV10. The guest is counted from BH3 less 3/2 H2, in the gas, and the atom that it replaces from solid Si, which needn't be in equilibrium with this compound.", "search": "One Si atom was replaced in each of 4 of its planes. At each site, PET-MAD relaxed 32 starts up to 1.5 Å off the site, and DFT the lowest one or two that stayed within 2.4 Å of it and left the other atoms on theirs. Any structure in which whole planes of the film had slid was set aside, even if lower, since these values are for the unfaulted film. The guest may be lower between the atoms, on top of the face, or where a neighbour has filled the site, none of which is sought here, and nor is any barrier.", "known_errors": ["Our check against measurements, mostly quoted ones, had only lone atoms in pure metals, with no halogen and only two on a lattice site. It added the interstitials' zero-point energies. For the deepest H's energy against the enthalpy of solution in the bulk, in 14 cases (H), rev-vdW-DF2 was off by a mean 0.11 eV (24% of their mean size), and by 21% in the changes between them, which met our mark. The first figure is 42% in RPBE, 52% in BEEF-vdW and 23% in r²SCAN+rVV10. For the face's state against the deepest, beside the enthalpy of segregation, in 15 cases (C, S, Si and H), rev-vdW-DF2 was off by a mean 0.29 eV (23% of their mean size), and by 56% in the changes between them, which missed our mark. The first figure is 25% in RPBE, 25% in BEEF-vdW and 30% in r²SCAN+rVV10. Those on a lattice site were off by 0.70 eV (50%) and 0.75 eV (79%), against measurements that we had marked beforehand as weak.", "In random samples, the differences between a case's states and tops moved by a mean 0.01 eV (1% of their mean size) and at most 0.10 eV, in 174 cases, with two more k-points each way in rev-vdW-DF2. Lone atoms' formation energies then moved by a mean 0.01 eV (1% of their mean size) and at most 0.14 eV, in 171 cases. The Bader charges' grid wasn't tested.", "Our DFT code, a second code with its own datasets, differed on the energies between states and tops by a mean 0.02 eV (1% of their mean size) and at most 0.14 eV, in 122 cases, and in r²SCAN+rVV10 by a mean 0.02 eV (1% of their mean size) and at most 0.15 eV, in 122 cases. It didn't repeat the formation energies.", "On lattice sites, a larger slab moved those differences in rev-vdW-DF2 by a mean 0.11 eV (13% of their mean size) and at most 0.53 eV, in 18 cases, and the formation energies by a mean 0.09 eV (5% of their mean size) and at most 0.59 eV, in 20 cases.", "Between the atoms, a larger slab moved those differences in rev-vdW-DF2 by a mean 0.08 eV (4% of their mean size) and at most 0.37 eV, in 9 cases, and the formation energies by a mean 0.05 eV (4% of their mean size) and at most 0.20 eV, in 9 cases.", "With three times the starts, on the same potential, 1 of 119 states and 1 of 15 tops were new or over 0.05 eV lower."], "sites": [{"site_under_the_outermost_atoms_Å": 0.0, "the_guest_lies": "in the site", "formation_energy_eV": {"rev-vdW-DF2": 0.13, "RPBE": 0.38, "BEEF-vdW": 0.3, "r²SCAN+rVV10": 0.23, "range": "0.25 eV, 96% of their mean size", "signs": "agree"}, "energy_over_that_at_5.0_Å_eV": {"rev-vdW-DF2": 0.7, "RPBE": 0.69, "BEEF-vdW": 0.69, "r²SCAN+rVV10": 0.74, "range": "0.05 eV, 7% of their mean size", "signs": "agree"}, "in_rev-vdW-DF2": {"move_off_the_site_Å": 0.4, "height_over_the_clean_face's_outermost_atoms_Å": -0.39, "nearest_neighbours_Å": {"Si": [2.1], "Ti": [2.28, 2.36, 2.39, 2.47]}, "bader_charge_e": -1.49, "largest_move_of_a_film_atom_Å": 0.23, "it_and_its_neighbours_Å": "B 0.00 0.00 -0.39; Si 0.82 1.92 -0.62; Ti 0.01 0.09 -2.67; Ti -2.15 -0.97 -0.44; Ti 0.55 -2.28 -0.84; Ti 2.47 -0.02 -0.42"}}, {"site_under_the_outermost_atoms_Å": 0.7, "the_guest_lies": "in the site", "formation_energy_eV": {"rev-vdW-DF2": -0.05, "RPBE": 0.25, "BEEF-vdW": 0.12, "r²SCAN+rVV10": 0.06, "range": "0.30 eV, 250% of their mean size", "signs": "differ"}, "energy_over_that_at_5.0_Å_eV": {"rev-vdW-DF2": 0.53, "RPBE": 0.56, "BEEF-vdW": 0.51, "r²SCAN+rVV10": 0.57, "range": "0.06 eV, 11% of their mean size", "signs": "agree"}, "in_rev-vdW-DF2": {"move_off_the_site_Å": 0.35, "height_over_the_clean_face's_outermost_atoms_Å": -1.01, "nearest_neighbours_Å": {"Si": [2.17, 2.18], "Ti": [2.47, 2.5, 2.51, 2.53, 2.57, 2.63]}, "bader_charge_e": -1.41, "largest_move_of_a_film_atom_Å": 0.24, "it_and_its_neighbours_Å": "B 0.00 0.00 -1.01; Si 0.29 1.51 -2.55; Si -1.95 0.34 -0.10; Ti 1.58 -1.82 -0.48; Ti -1.37 -2.09 -0.90; Ti 0.92 -0.98 -3.13; Ti 2.29 1.08 -0.85; Ti -0.53 2.45 -0.44; Ti -1.98 0.35 -2.71"}}, {"site_under_the_outermost_atoms_Å": 3.4, "the_guest_lies": "in the site", "formation_energy_eV": {"rev-vdW-DF2": -0.69, "RPBE": -0.41, "BEEF-vdW": -0.51, "r²SCAN+rVV10": -0.62, "range": "0.28 eV, 50% of their mean size", "signs": "agree"}, "energy_over_that_at_5.0_Å_eV": {"rev-vdW-DF2": -0.12, "RPBE": -0.1, "BEEF-vdW": -0.11, "r²SCAN+rVV10": -0.11, "range": "0.02 eV, 18% of their mean size", "signs": "agree"}, "in_rev-vdW-DF2": {"move_off_the_site_Å": 0.13, "height_over_the_clean_face's_outermost_atoms_Å": -3.4, "nearest_neighbours_Å": {"Si": [2.18, 2.18], "Ti": [2.38, 2.47, 2.48, 2.51, 2.54, 2.65]}, "bader_charge_e": -1.48, "largest_move_of_a_film_atom_Å": 0.2, "it_and_its_neighbours_Å": "B 0.00 0.00 -3.40; Si 1.40 -0.74 -4.90; Si -0.89 -1.85 -2.65; Ti -0.05 0.02 -1.03; Ti -0.24 1.22 -5.54; Ti 2.20 1.12 -3.15; Ti -0.59 2.36 -2.75; Ti -2.53 0.09 -3.21; Ti 1.67 -1.94 -2.69"}}, {"site_under_the_outermost_atoms_Å": 5.0, "the_guest_lies": "in the site", "formation_energy_eV": {"rev-vdW-DF2": -0.58, "RPBE": -0.31, "BEEF-vdW": -0.39, "r²SCAN+rVV10": -0.51, "range": "0.27 eV, 60% of their mean size", "signs": "agree"}, "in_rev-vdW-DF2": {"move_off_the_site_Å": 0.12, "height_over_the_clean_face's_outermost_atoms_Å": -4.97, "nearest_neighbours_Å": {"Si": [2.18, 2.19], "Ti": [2.48, 2.49, 2.49, 2.5, 2.52, 2.65]}, "bader_charge_e": -1.43, "largest_move_of_a_film_atom_Å": 0.17, "it_and_its_neighbours_Å": "B 0.00 0.00 -4.97; Si -0.22 -1.57 -3.47; Si 2.02 -0.41 -5.72; Ti 0.04 0.04 -7.45; Ti -0.87 0.89 -2.81; Ti -2.22 -1.11 -5.18; Ti 1.41 2.07 -5.13; Ti -1.59 1.85 -5.59; Ti 0.58 -2.50 -5.64"}}], "run_times": ["rev-vdW-DF2 single points on a crystal at several volumes in VASP, 2 runs (2 to 8 atoms): 395 to 549 s each on 16 vCPUs (AMD EPYC, Intel Xeon).", "RPBE single points on a crystal at several volumes in VASP, 2 runs (2 to 8 atoms): 23 to 211 s each on 16 vCPUs (AMD EPYC, Intel Xeon).", "BEEF-vdW single points on a crystal at several volumes in VASP, 2 runs (2 to 8 atoms): 395 to 566 s each on 16 vCPUs (AMD EPYC, Intel Xeon).", "r²SCAN+rVV10 single points on a crystal at several volumes in VASP, 2 runs (2 to 8 atoms): 367 to 863 s each on 16 vCPUs (AMD EPYC).", "a search with the learned potential PET-MAD, 5 runs (80 atoms): 47 to 83 s each on 16 vCPUs (AMD EPYC).", "rev-vdW-DF2 relaxation of a slab in VASP, with the learned potential PET-MAD choosing the steps, 6 runs (80 atoms): 752 to 1,066 s each on 16 vCPUs (AMD EPYC, Intel Xeon).", "rev-vdW-DF2 single point on a slab in VASP, with Bader's charges by critic2, 5 runs (80 atoms): 1,268 to 4,116 s each on 16 vCPUs (AMD EPYC, Intel Xeon).", "RPBE, BEEF-vdW and r²SCAN+rVV10 single points on a slab in VASP, 5 runs (80 atoms): 4,752 to 7,981 s each on 16 vCPUs (AMD EPYC, Intel Xeon).", "rev-vdW-DF2 test for spin in VASP, 5 runs (80 atoms): 1,394 to 10,110 s each on 16 vCPUs (AMD EPYC, Intel Xeon).", "rev-vdW-DF2 relaxation of a molecule, and its single points in four functionals, in VASP, 2 runs (2 to 4 atoms): 132 to 462 s each on 16 vCPUs (AMD EPYC)."]}